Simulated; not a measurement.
{"formula": "SrFeRuO6", "space_group": "P312", "property": "band gap", "method": {"name": "HSE06, without phonons or spin–orbit coupling", "program": "dft", "known_error": "In our tests on 44 magnetic insulators of 3d metals, HSE06 missed the measured gap, mostly an edge of absorption, by 0.7 eV on average, and was usually too wide."}, "notes": ["Whether the gap is direct is judged in the zone of the magnetic cell, which is twice as large as the crystal's primitive cell and folds its bands.", "An atomic sphere holds only a third to three quarters of a 4d or 5d ion's spin.", "The remaining notes are on the crystal's structure and ground state.", "r²SCAN+U can choose the wrong magnetic order, or give one to a crystal that really has none."], "caution": "Some of these results are doubtful; see the notes after them.", "structure": {"cell": {"a": 5.055, "c": 5.324}, "sites": [["Sr", "1a", 0, 0, 0], ["Fe", "1d", "1/3", "2/3", 0.5], ["Ru", "1f", "2/3", "1/3", 0.5], ["O", "6l", 0.3749, -0.0121, 0.6965]], "relaxed_in": "r²SCAN+U (U = 2.5 eV on Fe)", "starting_structure": "a calculated one from the Alexandria database"}, "values": {"band_gap_eV": 1.67, "gap_type": "direct", "least_direct_gap_eV": 1.67, "sizes_of_the_largest_moments_within_atomic_spheres_μB": {"Fe": 2.65, "Ru": 1.59, "O": 0.11}}, "ground_state": {"method": "r²SCAN+U", "program": "dft", "energy_above_hull_meV_per_atom": 74, "band_gap_eV": 0.53, "magnetic_order": "antiferromagnetic"}, "notes_on_the_results": {"notes": ["HSE06 can hold up moments and open a false gap in a compound of a 4d or 5d metal that is really a metal, as many ruthenates and molybdates are.", "The remaining notes are on the crystal's structure and ground state.", "The ground state leaves out spin–orbit coupling, which is strong on Ru, and can change or remove the moments, and with them the order and any gap."]}, "run_times": {"this_property": ["HSE06 single point with band energies (18 atoms, 32 k-points, bands at 2 k-points, spin-polarised): 63 s on 16 vCPUs (AMD EPYC)."]}}